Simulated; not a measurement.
{"series": "Core levels of the products of the adsorption of O on β-Si₃N₄(0001)", "what_changes": "how the surface is ended", "about": "These values are gathered from the members' own records, and the series may have further members that aren't given here. A pair of members is compared in the methods that have both. The methods disagree on it if two put it in opposite orders, each by more than any stated margin, and it's otherwise too close to tell if one is within that margin. Signs are counted likewise. A percentage is null where the mean size is within the margin. Agreement between methods doesn't show that they're right.", "quantities": [{"quantity": "O 1s binding energy from the clean face's vacuum level, in eV", "methods_and_checks": ["Plane-wave PAW DFT in VASP 6.6.1, as the difference of total energies with and without a core hole, corrected on a surface for the hole's periodic images. Each functional takes the same structure, which r²SCAN+rVV10 in our DFT code relaxed, mostly from a learned potential's proposal. Each element's binding energies are tied to one measured line, so the functionals' agreement on their size shows little, and it's their changes between members that test them. The runs have a frozen core, and on our test molecules r²SCAN's 2p shifts of Al, Si, P and S were on average 6 to 7% larger than all-electron PySCF's, by up to 0.6 eV, and some metals' were off by as large a share or more. A small shift whose initial- and final-state parts nearly cancel can be off by a larger one. A member with unlike atoms of an element gives the sort that its note names. Unless the quantity names an element, that atom can be of another element from one member to the next, as the one that binds comes first. Outside metals each face has its own zero, its vacuum level, so a change of binding energy between faces includes that of their potentials, and spectra wouldn't show it as it stands. Members can differ in their site and coverage, and their own records have the known errors."], "members": [{"member": "β-Si₃N₄(0001) with 6.0 Si–H and 6.0 NH per nm²", "note": "1s of O in OH, bonded to H, and to Si of the surface; its sort is unchecked against measurements", "r²SCAN": 536.49, "HSE06": 536.43, "PBEsol": 536.47}, {"member": "β-Si₃N₄(0001) with 6.0 NH₂ and 6.0 NH per nm²", "note": "1s of O, bonded to N and Si of the surface; its sort is unchecked against measurements", "r²SCAN": 536.39, "HSE06": 536.37, "PBEsol": 536.45}], "agreement": {"margin": 0.1, "all methods": {"on_each_member's_sign": {"agree": 2, "disagree": 0}, "on_each_pair's_order": {"agree": 0, "disagree": 0, "too_close_to_tell": 1}}, "HSE06 against r²SCAN": {"on_each_member's_sign": {"agree": 2, "disagree": 0}, "on_each_pair's_order": {"agree": 0, "disagree": 0, "too_close_to_tell": 1}, "mean_difference": -0.04, "mean_absolute_difference_as_percent_of_the_mean_size": 0.0, "mean_absolute_difference_in_changes_between_members_as_percent_of_their_mean_size": 40.0}, "PBEsol against r²SCAN": {"on_each_member's_sign": {"agree": 2, "disagree": 0}, "on_each_pair's_order": {"agree": 0, "disagree": 0, "too_close_to_tell": 1}, "mean_difference": 0.02, "mean_absolute_difference_as_percent_of_the_mean_size": 0.0, "mean_absolute_difference_in_changes_between_members_as_percent_of_their_mean_size": 80.0}}}, {"quantity": "shift from the substrate's own line, of a surface atom that the species has changed, in eV", "methods_and_checks": ["Plane-wave PAW DFT in VASP 6.6.1, as the difference of total energies with and without a core hole, corrected on a surface for the hole's periodic images. Each functional takes the same structure, which r²SCAN+rVV10 in our DFT code relaxed, mostly from a learned potential's proposal. Each element's binding energies are tied to one measured line, so the functionals' agreement on their size shows little, and it's their changes between members that test them. The runs have a frozen core, and on our test molecules r²SCAN's 2p shifts of Al, Si, P and S were on average 6 to 7% larger than all-electron PySCF's, by up to 0.6 eV, and some metals' were off by as large a share or more. A small shift whose initial- and final-state parts nearly cancel can be off by a larger one. A member with unlike atoms of an element gives the sort that its note names. Unless the quantity names an element, that atom can be of another element from one member to the next, as the one that binds comes first. Outside metals each face has its own zero, its vacuum level, so a change of binding energy between faces includes that of their potentials, and spectra wouldn't show it as it stands. Members can differ in their site and coverage, and their own records have the known errors."], "members": [{"member": "β-Si₃N₄(0001) with 6.0 Si–H and 6.0 NH per nm²", "note": "2p3/2 of surface Si bonded to 3 N, and to O of the species; its sort is unchecked against measurements", "r²SCAN": 0.22, "HSE06": 0.23, "PBEsol": 0.21}, {"member": "β-Si₃N₄(0001) with 6.0 NH₂ and 6.0 NH per nm²", "note": "2p3/2 of surface Si bonded to 3 N, and to O of the species; its sort is unchecked against measurements", "r²SCAN": 0.39, "HSE06": 0.4, "PBEsol": 0.37}], "agreement": {"margin": 0.1, "all methods": {"on_each_member's_sign": {"agree": 2, "disagree": 0}, "on_each_pair's_order": {"agree": 1, "disagree": 0}}, "HSE06 against r²SCAN": {"on_each_member's_sign": {"agree": 2, "disagree": 0}, "on_each_pair's_order": {"agree": 1, "disagree": 0}, "mean_difference": 0.01, "mean_absolute_difference_as_percent_of_the_mean_size": 3.3, "mean_absolute_difference_in_changes_between_members_as_percent_of_their_mean_size": 0.0}, "PBEsol against r²SCAN": {"on_each_member's_sign": {"agree": 2, "disagree": 0}, "on_each_pair's_order": {"agree": 1, "disagree": 0}, "mean_difference": -0.015, "mean_absolute_difference_as_percent_of_the_mean_size": 4.9, "mean_absolute_difference_in_changes_between_members_as_percent_of_their_mean_size": 5.9}}}]}